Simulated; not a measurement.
{"formula": "Sr2Mn(BO3)2", "space_group": "C2/m", "property": "electric field gradients and quadrupole couplings", "method": {"name": "r²SCAN+U (U = 1.7 eV on Mn)", "program": "dft", "known_error": "In our tests on 74 crystals, none a known magnet or with a U, 83 quadrupole couplings lay typically 10% from the measured ones, but small ones can be far off, and in four salts with nearly degenerate d orbitals Fe's Mössbauer splittings were mostly 1.6 to 3 times too large."}, "notes": ["The gradients are for atoms at rest. Vzz is the tensor's principal value of largest size. A coupling is the size of eQVzz/h, for the isotope's tabulated quadrupole moment Q (Stone, IAEA, INDC(NDS)-0833, 2021). A site's number counts its element's sites in the structure's order.", "The gradients are those of the magnetic state, whose order, uneven filling of the orbitals or slight distortion can give a site a gradient or an asymmetry that the structure's symmetry forbids. Where it makes a site's atoms differ, the largest is given. An NQR line leaves out the hyperfine field of that order, which would split it.", "The remaining notes are on the crystal's structure and ground state.", "In our tests on oxides of divalent Mn or Ni, the gap in r²SCAN with a U was mostly too narrow, by up to 1.8 eV.", "r²SCAN+U can choose the wrong magnetic order, or give one to a crystal that really has none."], "caution": "Some of these results are doubtful; see the notes after them.", "structure": {"cell": {"a": 9.175, "b": 5.186, "c": 6.234, "beta": 118.79}, "sites": [["Sr", "4i", 0.2074, 0, 0.6875], ["Mn", "2a", 0, 0, 0], ["B", "4i", 0.4449, 0, 0.2434], ["O", "4i", 0.2765, 0, 0.1573], ["O", "8j", 0.0322, 0.2708, 0.283]], "relaxed_in": "r²SCAN+U (U = 1.7 eV on Mn)", "starting_structure": "a calculated one from the Open Quantum Materials Database"}, "values": {"sites": {"Sr": {"Vzz_1e21_V_per_m2": 4.4, "asymmetry": 0.01, "isotope": "87Sr", "quadrupole_coupling_size_MHz": 32.4, "highest_NQR_line_MHz": 5.41}, "Mn": {"Vzz_1e21_V_per_m2": 3.11, "asymmetry": 0.99, "isotope": "55Mn", "quadrupole_coupling_size_MHz": 24.8, "highest_NQR_line_MHz": 6.57}, "B": {"Vzz_1e21_V_per_m2": 2.65, "asymmetry": 0.07, "Vzz_axis": "at 89° to its shortest bond (to O)", "isotope": "11B", "quadrupole_coupling_size_MHz": 2.61, "highest_NQR_line_MHz": 1.3}, "O1": {"Vzz_1e21_V_per_m2": -6.59, "asymmetry": 0.82, "isotope": "17O", "quadrupole_coupling_size_MHz": 4.08, "highest_NQR_line_MHz": 1.11}, "O2": {"Vzz_1e21_V_per_m2": -6.08, "asymmetry": 0.59, "isotope": "17O", "quadrupole_coupling_size_MHz": 3.76, "highest_NQR_line_MHz": 1.06}}}, "ground_state": {"method": "r²SCAN+U", "program": "dft", "energy_above_hull_meV_per_atom": 0, "magnetic_order": "antiferromagnetic"}, "notes_on_the_results": {"notes": ["By Löwdin's projections, B's p orbital along the axis of Vzz holds 0.56 electrons, and the two across it 0.65 each on average. These counts move charge from anions to cations, so they compare only between sites with like neighbours, and to about 0.03 electron. In our tests an imbalance of under 0.2 electron followed the gradient poorly.", "Where the asymmetry is near 1, Vzz's sign and axis say little."]}, "run_times": {"this_property": ["r²SCAN+U single point with electric field gradients (22 atoms, 144 k-points, spin-polarised): 22 s on 16 vCPUs (AMD EPYC).", "r²SCAN+U single point (22 atoms, 144 k-points, spin-polarised): 29 s on 16 vCPUs (AMD EPYC).", "Together these used 14 vCPU-minutes."]}}